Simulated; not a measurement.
{"formula": "TaMoSe4", "space_group": "P-6m2", "property": "Bader charges", "method": {"name": "r²SCAN+rVV10, with Bader's analysis of the density", "program": "our DFT code", "known_error": "In our tests on over 100 crystals, our DFT code's and VASP's mean charges of an element differed by 0.01 e in the median, and by about 0.3 e at most, in perchlorates, where our DFT code's match a calculation with all the electrons."}, "notes": ["Sites are numbered by element in the order of the structure's list, and are given only where an element's atoms differ by 0.05 e or more.", "A Bader charge is not an oxidation state: in a salt it's usually smaller, and in an alloy it also counts how the atoms share the space.", "Our own script averages the atoms' charges, and gives any maximum of the density on a bond between two like atoms of a non-metal or metalloid to those atoms.", "Electrons between the atoms, as in an electride, count as an atom's unless the density has a maximum there.", "The values leave out spin–orbit coupling.", "The remaining notes are on the crystal's structure and ground state.", "The magnetic orders were compared without spin–orbit coupling, which is strong on Ta, and can change which is lowest."], "caution": "The crystal's structure or ground state is in some doubt; see the notes after the results.", "structure": {"cell": {"a": 3.382, "c": 13.03}, "sites": [["Ta", "1a", 0, 0, 0], ["Mo", "1d", "1/3", "2/3", 0.5], ["Se", "2g", 0, 0, 0.3748], ["Se", "2h", "1/3", "2/3", 0.1296]], "relaxed_in": "r²SCAN+rVV10", "starting_structure": "a calculated one from the Open Quantum Materials Database"}, "values": {"mean_charges_e": {"Ta": 1.61, "Mo": 1.09, "Se": -0.68}, "charges_of_unlike_sites_e": {"Se1": -0.54, "Se2": -0.81}, "mean_basin_volumes_Å3": {"Ta": 13.6, "Mo": 14.2, "Se": 25.3}}, "ground_state": {"method": "r²SCAN+rVV10", "program": "our DFT code", "energy_above_hull_meV_per_atom": 18, "magnetic_order": "ferromagnetic", "kind_of_order_is_decided_in_this_method": false}, "notes_on_the_results": {"notes": ["The remaining notes are on the crystal's structure and ground state.", "The crystal lies 18 meV per atom above another structure of this formula, one from our own calculations in space group Pm.", "The magnetic order is undecided, since the lowest states are too close to rank with confidence. DFT often gives a metal weak moments that the real one lacks, so this one's may not be real."]}, "run_times": {"this_property": ["Our DFT code, r²SCAN+rVV10 single point with Bader charges (6 atoms, 900 k-points, spin-polarised): 2.5 min on 4 vCPUs (AMD EPYC)."]}}